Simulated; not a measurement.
{"formula": "Sr3Mg4Pd4", "space_group": "Immm", "property": "plasma frequency and Fermi velocity", "method": {"name": "r²SCAN", "program": "The DFT code and BoltzTraP2 26.3.1", "known_error": "In our tests on 28 metals, its plasma frequencies missed the measured ones by 13% in the median and were mostly too high, most of all in the magnets Fe and FeSn, at 1.7 and 2.6 times the measured."}, "notes": ["BoltzTraP2 interpolated the bands from 965 irreducible k-points. The sums over the Fermi surface are at 300 K, without spin–orbit coupling. The plasma frequency is Drude's, unscreened. All electrons are taken to have one mean free path λ, which isn't calculated. Correlations that make electrons heavier are left out."], "values": {"plasma_frequency_eV": 3.89, "rms_fermi_velocity_1e5_m_per_s": 5.93, "resistivity_times_mean_free_path_1e-16_ohm_m2": 20.2, "lowest_plasma_frequency_eV": 3.11, "highest_plasma_frequency_eV": 4.55, "resistivity_times_mean_free_path_along_best_axis_1e-16_ohm_m2": 14.9, "resistivity_times_mean_free_path_along_worst_axis_1e-16_ohm_m2": 31.9}, "structure": {"cell": {"a": 4.403, "b": 7.921, "c": 14.859}, "sites": [["Sr", "2a", 0, 0, 0], ["Sr", "4j", 0.5, 0, 0.3812], ["Mg", "8l", 0, 0.3069, 0.3248], ["Pd", "4h", 0, 0.1798, 0.5], ["Pd", "4i", 0, 0, 0.2222]], "relaxed_in": "r²SCAN", "starting_structure": "a calculated one from the Alexandria database"}, "ground_state": {"method": "r²SCAN", "program": "dft", "energy_above_hull_meV_per_atom": 38, "magnetic_order": "none"}, "notes_on_the_results": {"notes": ["The plasma frequency is 4.55 eV along b, 3.86 along a and 3.11 along c, with a root mean square of 3.89. On their own k-mesh, these sums have 0.39 states per eV and atom at the Fermi level.", "The resistivity times λ is 14.9 × 10⁻¹⁶ Ω m² along b, 20.0 along a and 31.9 along c, with a harmonic mean of 20.2."]}, "run_times": {"this_property": ["r²SCAN single point with band energies, 7 runs (11 atoms, 192 k-points): from 11 s (bands at 60 k-points) to 44 s (bands at 320 k-points) on 16 vCPUs (AMD EPYC), summing to 3.0 min.", "BoltzTraP2, band interpolation and Boltzmann transport, 4 runs (11 atoms, 5 bands): from 5 s (60 irreducible k-points) to 8 s (965 irreducible k-points) on 4 vCPUs (AMD EPYC), summing to 27 s.", "Together these used 50 vCPU-minutes."]}}